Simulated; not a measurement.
{"series": "Guests making the same hops into vacancies of amorphous Ti₄₂C₁₇N₄₁, in which only the guest changes", "guest": "Pd", "host": "amorphous Ti₄₂C₁₇N₄₁", "what": "One Pd atom on a site of Ti, hopping into a vacancy of that site's element beside it. A real glass needn't diffuse by vacancies, which can close up, above all when it's warm.", "method": "Plane-wave PAW DFT in our DFT code, in neutral cells at the host's own lattice, with a Gaussian smearing of 0.1 eV and no vibrational terms. r²SCAN relaxed the atoms to about 0.025 eV/Å, and ran climbing-image elastic bands to 0.06, at the one k-point (¼, ¼, ¼) and without the program's default test that a top has only one unstable direction. Its energies are single points with a search for lower electronic states, on a shifted 2×2×2 mesh, with a smooth cutoff centred on 510 eV, and are extrapolated to no smearing. PBEsol and RPBE have the same structures, scaled to the host's volume in that functional, with no relaxation or search of their own, so a very low barrier can come out negative. They start from r²SCAN's state, or for a foreign guest from V to Ni afresh, with a moment on it.", "search": "The learned potential PET-MAD-S 1.6 tried 24 random vacancies, each with up to three of its nearest like atoms. 22 stayed open at both ends of a hop with a barrier, and each took its easiest such hop. r²SCAN ran 12 of them for the host's own atom, and these are among those that it confirmed. So they aren't a fair sample of all its sites, and probably favour that atom over a guest. A guest starts from that atom's band. The potential also relaxed three bowed paths for it, and r²SCAN ran the lowest that went another way, if that was about as low. Other neighbours' hops, and the vacancy's way back round the guest, weren't tried.", "definitions": "The substitution energy is that of exchanging a host atom for the guest, with both elements as reservoirs. It and the binding count from any lower state to which the host relaxed once its atom was put back (host_settled_by_eV). A vacancy's formation energy is against its own element too. The binding is positive where the guest makes the vacancy cheaper to form. The barrier is the path's top over its start. The activation over the host's own atom is the guest's barrier, less that atom's on the same hop and less the binding. An element's reference is its crystal, relaxed in each functional: face-centred cubic Pd (μB an atom: 0.4 in r²SCAN, 0.2 in PBEsol, 0.4 in RPBE, though the real metal is no magnet); hexagonal close-packed Ti. A rate is (kT/h) exp(−barrier/kT), with that prefactor assumed, for a guest that is already at the start. It ignores the hop back, and so is no rate of diffusion. Neighbours lie within 0.45 Å of the sum of the two covalent radii. Charges and volumes are Bader's, and are null where the program warned of unstable basins at or beside the guest, and for Be, whose charges proved erratic. Moments are Hirshfeld's, and in a host that is otherwise no magnet a small one on the cell alone may be an artefact. atoms_near lists those within 3.6 Å of the guest, by their x, y and z from it in Å. band is at the one k-point, and gives each image's distance of the guest from its start in Å, and its energy in eV. Of the other bands, an unfinished one was usually stopped as too high, so its top is no saddle, and one to no well ends under 0.05 eV below its top. band's_warnings are the program's own codes. estimated_change_at_a_relaxed_volume_eV comes from the pressures and the bulk modulus, and isn't included in any value.", "lab_check": "This sort of host hasn't been checked. In metallic glasses, changes between guests in the main method's mean activation over the host's own atom missed those in measured activation energies of diffusion by 105% of their size.", "known_errors": "Sites differ, and one guest's barriers in one host scatter by a median 60% of their mean. A missed path leaves a barrier too high. Twice as many bowed paths from another seed moved 48 barriers by a mean of 0.000 eV (0.0% of their mean size). Going from the one k-point to the mesh moved 1309 barriers of voids and vacancies by a mean of 0.05 eV (5% of their mean size), and a 3×3×3 mesh then moved 16 voids' barriers by a mean of 0.02 eV (1% of their mean size). VASP's r²SCAN, on the same structures, differed from 23 barriers by a mean of 0.005 eV (0.5% of their mean size). The test of a top's order left 13 voids' barriers unchanged, 12 of them in metallic glasses. Three more, in trial cells of nitrides, gave no comparison, as the repeat found a lower start. No larger cell was tried.", "the_host": {"cells": "3 periodic cells with no surface, chosen from four or five for a low energy and no strong Bragg peak, though so small a cell can be partly ordered or demixed. Learned potentials quenched them from the melt (NEP89, under 1 GPa, at about 100 K/ps; PET-MAD-S 1.6 at about 800 K/ps), with springs to keep hot anions from pairing. The learned PET-MAD-S 1.6 annealed each briefly and kept whichever of 380 or more local disturbances, swaps of unlike atoms among them, lowered it, and r²SCAN relaxed it to about zero stress. Such a glass can still settle further, and a deposited film can be more porous, less pure or crystalline.", "atoms_in_a_cell": {"C": 20, "N": 50, "Ti": 50}, "in_r²SCAN_without_spin": {"density_g_cm3": 4.28, "one_cell's_rough_bulk_modulus_GPa": 150, "states_at_the_Fermi_level_per_eV_and_atom": 0.25, "mean_Bader_charges_e": {"C": -0.75, "N": -1.59, "Ti": 1.89}}}, "over_the_hops": {"on_Ti_sites": {"substitution_energy_eV": {"count": 4, "mean": {"r²SCAN": 4.08, "PBEsol": 4.09, "RPBE": 3.73}, "r²SCAN's_range": [3.61, 4.52], "r²SCAN's_standard_error": 0.24, "methods'_agreement_beyond_0.05_eV": {"on_each_member's_sign": {"agree": 4, "disagree": 0}, "on_each_pair's_order": {"agree": 4, "disagree": 1, "too_close_to_tell": 1}}}, "binding_to_the_vacancy_eV": {"count": 1, "mean": {"r²SCAN": 0.74, "PBEsol": 0.67, "RPBE": 0.7}, "methods'_agreement_beyond_0.05_eV": {"on_each_member's_sign": {"agree": 1, "disagree": 0}}}, "barrier_eV": {"count": 3, "mean": {"r²SCAN": 0.63, "PBEsol": 0.6, "RPBE": 0.59}, "r²SCAN's_range": [0.4, 0.96], "r²SCAN's_standard_error": 0.17, "methods'_agreement_beyond_0.05_eV": {"on_each_member's_sign": {"agree": 3, "disagree": 0}, "on_each_pair's_order": {"agree": 3, "disagree": 0}}}, "activation_over_the_host's_own_atom_eV": {"count": 1, "mean": {"r²SCAN": -0.59, "PBEsol": -0.75, "RPBE": -0.56}, "methods'_agreement_beyond_0.05_eV": {"on_each_member's_sign": {"agree": 1, "disagree": 0}}}}}, "hops": [{"hop": 1, "cell": 1, "between_sites_of": "Ti", "no_binding": "The guest's places with and without the vacancy are 1.6 Å apart, so the difference between two sites might count as binding.", "doubts": ["Some of these results are doubtful; see the notes after them."], "barrier_eV": {"r²SCAN": 0.53, "PBEsol": 0.63, "RPBE": 0.44}, "substitution_energy_eV": {"r²SCAN": 4.44, "PBEsol": 4.47, "RPBE": 4.08}, "barrier_of_the_host's_own_atom_eV": {"r²SCAN": 1.7, "PBEsol": 1.65, "RPBE": 1.57}, "vacancy's_formation_energy_with_no_guest_eV": {"r²SCAN": 4.59, "PBEsol": 5.22, "RPBE": 3.99}, "log10_of_the_hop's_rate_per_s": {"100 °C": {"r²SCAN": 5.7, "PBEsol": 4.3, "RPBE": 6.9, "spread": 2.6}, "400 °C": {"r²SCAN": 9.2, "PBEsol": 8.4, "RPBE": 9.9, "spread": 1.5}}, "in_r²SCAN": {"with_no_vacancy": {"distance_from_the_site_Å": 0.9, "neighbours": {"N": {"count": 4, "shortest_Å": 2.06, "mean_Å": 2.09}, "Ti": {"count": 7, "shortest_Å": 2.63, "mean_Å": 2.94}}, "charge_e": 0.59, "volume_Å³": 15.3, "moment_μB": 0.0}, "at_the_start": {"neighbours": {"C": {"count": 1, "shortest_Å": 2.08, "mean_Å": 2.08}, "N": {"count": 3, "shortest_Å": 2.06, "mean_Å": 2.12}, "Ti": {"count": 5, "shortest_Å": 2.66, "mean_Å": 2.87}}, "charge_e": 0.54, "volume_Å³": 16.2, "moment_μB": 0.0}, "at_the_top": {"neighbours": {"C": {"count": 1, "shortest_Å": 2.02, "mean_Å": 2.02}, "N": {"count": 2, "shortest_Å": 2.03, "mean_Å": 2.06}, "Ti": {"count": 7, "shortest_Å": 2.71, "mean_Å": 3.06}}, "charge_e": 0.38, "volume_Å³": 17.5, "moment_μB": 0.0}, "moving_most_across_the_top": "the guest", "jump_Å": 2.7, "neighbours_left_behind": 5, "other_atoms_that_moved_over_1_Å": [], "band": [[0.0, 0.0], [0.1, 0.12], [1.0, 0.56], [1.8, 0.47], [2.6, 0.32], [2.7, 0.29], [2.7, 0.51]], "band's_warnings": ["neb_end_point"], "other_bands'_tops_eV": ["0.56 (to no well)"], "moved_with_spin": false, "rise_in_the_cell's_pressure_from_start_to_top_GPa": 0.51, "estimated_change_at_a_relaxed_volume_eV": {"barrier": -0.06}}, "notes_on_the_results": {"doubts": ["The end lies under 0.05 eV below the top, on the band or in the single points, so the guest may fall straight back."]}}, {"hop": 2, "cell": 2, "between_sites_of": "Ti", "no_binding": "The guest's places with and without the vacancy are 1.0 Å apart, so the difference between two sites might count as binding.", "doubts": ["At the start, the guest lies over 1 Å from its place in the hop of the host's own atom.", "Some of these results are doubtful; see the notes after them."], "barrier_eV": {"r²SCAN": 0.4, "PBEsol": 0.38, "RPBE": 0.35}, "end_over_start_eV": {"r²SCAN": 0.38, "PBEsol": 0.32, "RPBE": 0.32}, "substitution_energy_eV": {"r²SCAN": 4.52, "PBEsol": 4.46, "RPBE": 4.15}, "barrier_of_the_host's_own_atom_eV": {"PBEsol": 1.84, "RPBE": 1.67}, "vacancy's_formation_energy_with_no_guest_eV": {"r²SCAN": 3.32, "PBEsol": 3.8, "RPBE": 2.87}, "log10_of_the_hop's_rate_per_s": {"100 °C": {"r²SCAN": 7.5, "PBEsol": 7.8, "RPBE": 8.1, "spread": 0.6}, "400 °C": {"r²SCAN": 10.2, "PBEsol": 10.3, "RPBE": 10.5, "spread": 0.3}}, "in_r²SCAN": {"with_no_vacancy": {"distance_from_the_site_Å": 0.3, "neighbours": {"C": {"count": 1, "shortest_Å": 2.11, "mean_Å": 2.11}, "N": {"count": 4, "shortest_Å": 2.13, "mean_Å": 2.17}, "Ti": {"count": 7, "shortest_Å": 2.67, "mean_Å": 3.02}}, "charge_e": 0.52, "volume_Å³": 14.1, "moment_μB": 0.0}, "at_the_start": {"neighbours": {"C": {"count": 1, "shortest_Å": 2.31, "mean_Å": 2.31}, "N": {"count": 3, "shortest_Å": 2.17, "mean_Å": 2.29}, "Ti": {"count": 8, "shortest_Å": 2.77, "mean_Å": 3.04}}, "charge_e": 0.24, "volume_Å³": 17.0, "moment_μB": 0.0}, "at_the_top": {"neighbours": {"N": {"count": 4, "shortest_Å": 2.27, "mean_Å": 2.34}, "Ti": {"count": 6, "shortest_Å": 2.62, "mean_Å": 2.92}}, "charge_e": 0.24, "volume_Å³": 16.8, "moment_μB": 0.0, "atoms_near": "N -0.15 -1.35 1.81; N 0.58 1.43 -1.71; N 1.61 0.97 1.42; N -1.71 -1.73 -0.16; N -2.26 1.25 0.19; Ti 2.55 -0.49 0.38; Ti -0.99 2.28 -1.12; Ti 1.76 2.20 -0.17; N 1.86 -2.10 -0.50; Ti 0.15 -2.82 0.57; N -0.19 3.02 0.45; C -0.94 -0.88 2.78; Ti -3.01 -0.45 -0.57; Ti 0.65 2.35 2.35; C -2.14 -0.13 -2.62; N 3.17 0.90 -0.91; C -1.00 0.46 3.26; Ti 2.12 0.59 -2.70"}, "moving_most_across_the_top": "the guest", "at_the_end": {"neighbours": {"N": {"count": 4, "shortest_Å": 2.11, "mean_Å": 2.29}, "Ti": {"count": 6, "shortest_Å": 2.68, "mean_Å": 2.92}}, "charge_e": 0.31, "volume_Å³": 16.6, "moment_μB": 0.0}, "jump_Å": 1.5, "neighbours_left_behind": 6, "other_atoms_that_moved_over_1_Å": [], "band": [[0.0, 0.0], [0.0, 0.01], [0.1, -0.01], [0.1, 0.01], [0.2, 0.08], [0.5, 0.2], [0.7, 0.33], [1.0, 0.4], [1.2, 0.41], [1.4, 0.39], [1.5, 0.36]], "band's_warnings": ["neb_end_point"], "moved_with_spin": false, "rise_in_the_cell's_pressure_from_start_to_top_GPa": 0.39, "estimated_change_at_a_relaxed_volume_eV": {"barrier": -0.03}}, "notes_on_the_results": {"doubts": ["The end lies under 0.05 eV below the top, on the band or in the single points, so the guest may fall straight back."]}}, {"hop": 3, "cell": 2, "between_sites_of": "Ti", "doubts": ["At the start, the guest lies over 1 Å from its place in the hop of the host's own atom.", "Some of these results are doubtful; see the notes after them."], "barrier_eV": {"r²SCAN": 0.96, "PBEsol": 0.79, "RPBE": 0.97}, "end_over_start_eV": {"r²SCAN": 0.96, "PBEsol": 0.75, "RPBE": 0.95}, "substitution_energy_eV": {"r²SCAN": 3.61, "PBEsol": 3.77, "RPBE": 3.27}, "binding_to_the_vacancy_eV": {"r²SCAN": 0.74, "PBEsol": 0.67, "RPBE": 0.7}, "activation_over_the_host's_own_atom_eV": {"r²SCAN": -0.59, "PBEsol": -0.75, "RPBE": -0.56}, "barrier_of_the_host's_own_atom_eV": {"r²SCAN": 0.81, "PBEsol": 0.87, "RPBE": 0.83}, "vacancy's_formation_energy_with_no_guest_eV": {"r²SCAN": 4.2, "PBEsol": 4.57, "RPBE": 3.5}, "log10_of_the_hop's_rate_per_s": {"100 °C": {"r²SCAN": -0.1, "PBEsol": 2.2, "RPBE": -0.2, "spread": 2.4}, "400 °C": {"r²SCAN": 6.0, "PBEsol": 7.2, "RPBE": 5.9, "spread": 1.3}}, "in_r²SCAN": {"with_no_vacancy": {"distance_from_the_site_Å": 0.6, "neighbours": {"C": {"count": 1, "shortest_Å": 2.07, "mean_Å": 2.07}, "N": {"count": 3, "shortest_Å": 2.19, "mean_Å": 2.38}, "Ti": {"count": 9, "shortest_Å": 2.6, "mean_Å": 2.92}}, "charge_e": -0.08, "volume_Å³": 16.2, "moment_μB": 0.0}, "at_the_start": {"neighbours": {"C": {"count": 1, "shortest_Å": 1.99, "mean_Å": 1.99}, "N": {"count": 2, "shortest_Å": 2.17, "mean_Å": 2.22}, "Ti": {"count": 7, "shortest_Å": 2.63, "mean_Å": 3.01}}, "charge_e": -0.02, "volume_Å³": 18.2, "moment_μB": 0.0}, "at_the_top": {"neighbours": {"C": {"count": 2, "shortest_Å": 2.35, "mean_Å": 2.35}, "N": {"count": 4, "shortest_Å": 2.13, "mean_Å": 2.2}, "Ti": {"count": 5, "shortest_Å": 2.65, "mean_Å": 2.99}}, "charge_e": 0.47, "volume_Å³": 15.9, "moment_μB": 0.0, "atoms_near": "N 0.22 -1.70 -1.27; N -1.25 1.67 0.73; N 1.75 1.32 -0.35; N -1.34 -1.39 1.16; C 1.76 -0.63 1.43; C -0.64 -1.11 -1.98; Ti 0.51 2.52 0.65; C 1.34 0.19 2.44; Ti -2.31 0.26 1.78; Ti 0.00 -1.78 2.43; Ti -1.59 -2.70 -0.42; Ti 1.17 -3.00 -0.16; C 2.64 -1.61 1.04; C 1.25 1.63 2.56; Ti 3.40 0.49 0.25; Ti -0.60 0.40 -3.38"}, "moving_most_across_the_top": "the guest", "at_the_end": {"neighbours": {"C": {"count": 2, "shortest_Å": 2.17, "mean_Å": 2.31}, "N": {"count": 4, "shortest_Å": 2.13, "mean_Å": 2.2}, "Ti": {"count": 6, "shortest_Å": 2.64, "mean_Å": 3.03}}, "charge_e": 0.5, "volume_Å³": 15.4, "moment_μB": 0.0}, "jump_Å": 2.17, "neighbours_left_behind": 5, "other_atoms_that_moved_over_1_Å": [], "band": [[0.0, 0.0], [0.3, 0.16], [0.6, 0.37], [1.1, 0.68], [1.5, 0.72], [2.0, 0.97], [2.2, 0.95]], "other_bands'_tops_eV": ["0.97 (to no well)"], "moved_with_spin": false, "rise_in_the_cell's_pressure_from_start_to_top_GPa": -0.06, "estimated_change_at_a_relaxed_volume_eV": {"barrier": 0.0}}, "notes_on_the_results": {"doubts": ["The end lies under 0.05 eV below the top, on the band or in the single points, so the guest may fall straight back."]}}, {"hop": 4, "cell": 3, "between_sites_of": "Ti", "no_barrier": "This start is only metastable, as a much lower minimum lies close to it.", "no_binding": "This start is only metastable, as a much lower minimum lies close to it.", "substitution_energy_eV": {"r²SCAN": 3.73, "PBEsol": 3.65, "RPBE": 3.41}, "barrier_of_the_host's_own_atom_eV": {"r²SCAN": 1.29, "PBEsol": 1.15, "RPBE": 1.25}, "vacancy's_formation_energy_with_no_guest_eV": {"r²SCAN": 3.02, "PBEsol": 3.43, "RPBE": 2.49}, "in_r²SCAN": {"with_no_vacancy": {"distance_from_the_site_Å": 0.9, "neighbours": {"C": {"count": 2, "shortest_Å": 1.97, "mean_Å": 2.05}, "N": {"count": 2, "shortest_Å": 2.01, "mean_Å": 2.12}, "Ti": {"count": 6, "shortest_Å": 2.73, "mean_Å": 2.98}}, "charge_e": 0.38, "volume_Å³": 14.9, "moment_μB": 0.0}, "at_the_start": {"neighbours": {"C": {"count": 3, "shortest_Å": 2.03, "mean_Å": 2.18}, "N": {"count": 3, "shortest_Å": 2.07, "mean_Å": 2.13}, "Ti": {"count": 4, "shortest_Å": 2.64, "mean_Å": 2.91}}, "charge_e": 0.55, "volume_Å³": 15.4, "moment_μB": 0.0}}}], "run_times": ["r²SCAN relaxations and elastic bands in our DFT code, for a hop into a vacancy, 4 runs (119 atoms): 29 to 48 s each on one H200.", "searches for lower electronic states, and single points in r²SCAN, PBEsol and RPBE, in our DFT code, 7 runs (119 to 120 atoms): 31 to 98 s each on one H200.", "a search for paths on the learned potential PET-MAD-S 1.6, 4 runs (119 atoms): 515 to 701 s each on 4 vCPUs (AMD EPYC).", "r²SCAN relaxations and elastic bands in our DFT code, for a hop into a vacancy, 4 runs (119 atoms): 604 to 4,800 s each on 16 vCPUs (AMD EPYC, AMD EPYC 9755, Intel Xeon 6975P-C).", "searches for lower electronic states, and single points in r²SCAN, PBEsol and RPBE, in our DFT code, 2 runs (119 atoms): 84 to 102 s each on one H100.", "r²SCAN relaxations in our DFT code, of a guest on the host's site, 4 runs (120 atoms): 149 to 272 s each on 8 vCPUs (AMD EPYC, Intel Xeon).", "searches for lower electronic states, and single points in r²SCAN, PBEsol and RPBE, in our DFT code, 6 runs (119 to 120 atoms): 393 to 4,679 s each on 16 vCPUs (AMD EPYC, AMD EPYC 9755, Intel Xeon, Intel Xeon 6975P-C).", "r²SCAN relaxation of an element's crystal in our DFT code, 2 runs (1 to 2 atoms): 9 to 12 s each on 8 vCPUs (AMD EPYC).", "PBEsol relaxation of an element's crystal in our DFT code, 2 runs (1 to 2 atoms): 8 to 9 s each on 8 vCPUs (AMD EPYC).", "RPBE relaxation of an element's crystal in our DFT code, 2 runs (1 to 2 atoms): 8 s each on 8 vCPUs (AMD EPYC)."]}